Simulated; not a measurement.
{"material": "amorphous SiO₂/largely crystalline HfO₂ with an oxide layer of 75% Zr and 25% Sr", "family": "dipole layers between amorphous silica and largely crystalline hafnia", "design": {"dopant": "Sr", "codopant": "Zr", "share": 75}, "added_cations_1e14_per_cm2": {"Sr": 1.81, "Zr": 5.44}, "method": "Learned potentials made this structure. NEP89 quenched the two films, and PET-MAD relaxed them, and then, with every mass set to 25 u, melted the middle of the stack at 5000 K, held it at 3200 K for 4.5 ps, cooled it to 1400 K in 9 ps and then to 100 K, and relaxed it. r²SCAN at 500 eV (PAW, Γ point, dipole correction) then relaxed it for up to 12 steps, towards 0.12 eV/Å. Atoms tagged 0 stayed where the potentials put them, and those tagged 2 moved as one body. The undoped stacks' and crystalline oxides' values were calculated beforehand in the DFT code, with the same PAW files. A threshold shift is the vacuum step of a blank, which is the same stack with a layer of HfO₂, less this stack's.", "check_against_measurements": "This method missed its check: for six elements, differences between mean shifts were 0.32 V off, where 0.25 was allowed and predicting no change gives 0.44. That supports a large change's direction, and not its size. The other quantities are unchecked. Measured with Sr alone, in other stacks: the most negative of five caps of unknown dose (Kirsch et al., Applied Physics Letters, 2008), whose shifts were 0.25 to 0.6 V in size (Sivasubramani et al., VLSI Symposium 2007). No measured shift was compared for Zr.", "limits": "There is no silicon channel, gate metal or fixed charge, and the layer was put at the interface by hand. The potentials have no explicit long-range electrostatics. PET-MAD's energies favour large dipoles more than r²SCAN's do, so it probably exaggerates differences between layers. The slab's free faces can set its gap. The melt's height is fixed by an assumed volume for each oxide, which the added thickness mostly repeats.", "note": "This is one small glass. Its step scatters from glass to glass by 0.6 to 1.2 V, depending on the layer, so only the mean of many is a prediction. A state's shares are as the DFT code divides it among the atoms, and another division would give other shares.", "zero_of_the_shifts": "The blank only adds HfO₂ to HfO₂, which should shift nothing, yet its vacuum step lies 0.26 ± 0.05 V from that of the stack with no layer, for an unknown cause. So the zero of these shifts is unsure by about that much, and those from the blank were mostly more negative than the measured ones.", "threshold_shift_of_all_cells_V": {"mean": -0.429, "standard_error": 0.064, "cells": 127, "mean_from_the_stack_with_no_layer": -0.161}, "r2SCAN": {"vacuum_step_hafnia_less_silica_eV": -1.1, "slab_gap_eV": 3.534, "highest_filled_state_shares": {"Si": 0.04, "O": 0.94, "Hf": 0.0, "Zr": 0.0, "Sr": 0.02}, "lowest_empty_state_shares": {"Si": 0.0, "O": 0.51, "Hf": 0.47, "Zr": 0.01, "Sr": 0.01}, "threshold_shift_V": -0.06, "largest_force_left_eV_per_angstrom": 0.109, "dopants": {"Sr": {"effective_coordination_number": 4.9, "oxygen_bond_angstrom": 2.526, "share_of_its_oxygens_on_Si": 0.38, "share_of_its_oxygens_on_Hf": 0.77}, "Zr": {"effective_coordination_number": 5.15, "oxygen_bond_angstrom": 2.064, "share_of_its_oxygens_on_Si": 0.4, "share_of_its_oxygens_on_Hf": 0.64}}, "Si_O_Si_bridges": 41, "oxygens_on_one_Si": 14, "O_O_bonds": 0}, "structure_from_the_learned_potentials": {"cell_angstrom": [10.5, 10.5, 30.0], "elements": "Si Si O O Si O Si O Si Si O O O O O O Si O O Si O O Si O O O O O Si O O O O Si O O Si Si O O Si O Si Si O O Si Si O O O O O O Si O O O O O O O Si O O Si O Si Si O O Si O O O O O O Hf O Hf O O O Hf O O O O O O O Hf O O Hf O O O Hf O Hf Hf Hf Hf O Hf O Hf Hf O Hf O O O O O Hf O O Hf Hf O O Hf Hf O O O O O O O O O Hf Hf O O O Hf O Hf Hf O O O Zr Zr O Sr O Zr O Zr O O Sr O O Zr O O O Zr O", "tags": "0101000011100001110111100100111111100110000111000101011000111001111011102221111221112111112212221111212212212112212121122121211112111222112111121111111111111111111111", "positions_angstrom": [[4.026, 0.804, 6.422], [8.233, 2.186, 12.169], [7.85, 9.579, 5.576], [9.796, 2.244, 11.706], [6.425, 9.243, 6.334], [7.815, 1.216, 8.79], [9.622, 6.257, 6.251], [5.628, 2.714, 9.07], [3.506, 8.71, 9.823], [2.894, 4.097, 11.932], [0.402, 7.361, 11.824], [0.784, 2.546, 5.731], [5.471, 4.987, 5.782], [0.204, 5.222, 5.551], [9.85, 6.064, 7.87], [4.701, 7.844, 9.003], [6.729, 1.856, 9.812], [2.198, 9.377, 9.09], [6.724, 6.075, 7.843], [5.893, 6.69, 9.178], [10.488, 4.348, 10.088], [3.613, 4.295, 13.361], [0.164, 3.621, 11.552], [9.876, 7.841, 5.904], [8.093, 5.905, 5.742], [3.977, 9.917, 10.802], [2.8, 4.302, 5.67], [1.184, 4.244, 7.744], [6.786, 7.287, 11.95], [6.127, 0.603, 10.641], [1.352, 6.436, 9.418], [2.287, 1.302, 10.173], [3.508, 0.946, 12.837], [4.681, 4.007, 9.382], [5.343, 5.357, 9.903], [3.598, 0.368, 7.956], [8.024, 10.09, 8.7], [1.666, 6.814, 10.972], [6.914, 7.183, 10.33], [4.524, 2.376, 6.266], [1.084, 0.961, 6.034], [5.212, 10.276, 5.95], [9.383, 9.387, 6.146], [7.135, 10.094, 11.397], [8.005, 0.561, 12.416], [7.815, 9.385, 16.914], [1.238, 4.073, 6.132], [2.177, 0.593, 8.744], [4.113, 4.438, 7.923], [1.479, 10.053, 11.997], [6.049, 7.687, 5.935], [3.71, 3.638, 10.618], [2.629, 0.649, 5.554], [8.178, 9.588, 10.233], [2.771, 0.291, 11.504], [6.734, 9.429, 7.936], [9.28, 9.691, 7.751], [1.032, 0.646, 7.622], [7.396, 2.805, 10.937], [1.62, 3.082, 12.017], [3.012, 7.638, 10.928], [10.432, 10.447, 5.453], [4.257, 4.004, 6.366], [5.76, 6.318, 12.72], [7.976, 2.991, 13.5], [7.902, 7.994, 16.011], [8.224, 7.001, 12.602], [0.467, 5.274, 8.764], [3.242, 0.69, 14.437], [6.826, 4.492, 15.556], [9.237, 8.023, 15.055], [6.55, 6.152, 6.249], [5.472, 9.886, 23.735], [7.938, 8.467, 22.392], [2.923, 10.01, 23.848], [10.219, 0.68, 17.784], [3.551, 9.693, 15.059], [0.144, 1.337, 21.834], [2.808, 1.647, 19.196], [10.446, 10.037, 23.891], [9.774, 1.463, 23.538], [3.779, 6.818, 14.98], [0.202, 8.266, 21.844], [2.094, 3.117, 17.701], [9.541, 4.8, 23.406], [6.19, 4.232, 18.032], [4.724, 1.833, 18.04], [8.578, 4.752, 19.326], [9.709, 1.466, 15.232], [6.759, 3.01, 20.549], [3.034, 6.667, 23.776], [7.962, 4.615, 22.222], [5.898, 1.428, 19.69], [0.538, 3.126, 23.685], [8.407, 6.492, 23.866], [6.694, 10.071, 22.165], [9.058, 3.177, 16.883], [1.608, 10.367, 20.098], [5.358, 5.298, 21.684], [1.024, 1.8, 16.426], [5.502, 1.411, 21.93], [4.203, 8.586, 19.723], [4.177, 8.349, 23.287], [1.867, 3.122, 22.159], [9.367, 3.497, 14.813], [2.69, 8.376, 21.872], [1.579, 10.073, 22.242], [2.89, 8.49, 18.2], [4.229, 1.163, 23.539], [0.903, 9.597, 18.401], [10.463, 5.13, 21.637], [9.599, 8.142, 23.443], [0.347, 6.552, 23.747], [5.301, 8.374, 21.551], [2.768, 4.914, 21.932], [3.85, 5.589, 19.165], [5.755, 1.853, 24.547], [2.05, 5.0, 18.688], [6.781, 1.647, 15.735], [8.625, 3.072, 24.247], [6.903, 6.441, 22.349], [5.337, 4.408, 19.856], [8.013, 0.982, 22.817], [4.269, 0.026, 19.817], [4.297, 5.05, 23.441], [7.667, 8.528, 19.031], [7.084, 10.124, 20.169], [2.196, 0.543, 17.571], [1.375, 6.415, 20.062], [3.454, 3.127, 23.61], [8.274, 6.978, 17.3], [7.835, 7.025, 20.362], [1.496, 3.123, 20.114], [5.526, 6.879, 23.723], [2.707, 1.258, 22.018], [1.661, 6.577, 22.178], [2.944, 8.198, 16.153], [9.824, 8.32, 18.996], [5.986, 4.406, 24.227], [2.076, 6.056, 16.875], [0.089, 6.742, 16.416], [1.098, 6.54, 14.623], [9.78, 6.255, 19.908], [6.815, 2.92, 23.308], [4.158, 2.881, 20.163], [5.755, 8.118, 18.682], [3.979, 1.859, 15.26], [5.561, 5.841, 14.649], [8.274, 0.988, 16.741], [10.081, 4.544, 12.821], [10.333, 10.276, 13.451], [4.265, 4.538, 15.872], [2.523, 4.953, 15.017], [0.95, 3.59, 15.228], [5.322, 2.837, 16.37], [9.326, 5.441, 15.39], [2.064, 5.469, 11.754], [9.289, 2.516, 19.888], [6.484, 8.889, 12.212], [10.492, 5.592, 18.086], [9.936, 6.514, 13.328], [1.647, 0.848, 14.791], [6.556, 7.453, 15.356], [7.535, 1.472, 18.488], [7.996, 4.824, 17.366], [0.973, 8.602, 16.497]]}, "structure_after_r2SCAN": {"cell_angstrom": [10.5, 10.5, 30.0], "elements": "Si Si O O Si O Si O Si Si O O O O O O Si O O Si O O Si O O O O O Si O O O O Si O O Si Si O O Si O Si Si O O Si Si O O O O O O Si O O O O O O O Si O O Si O Si Si O O Si O O O O O O Hf O Hf O O O Hf O O O O O O O Hf O O Hf O O O Hf O Hf Hf Hf Hf O Hf O Hf Hf O Hf O O O O O Hf O O Hf Hf O O Hf Hf O O O O O O O O O Hf Hf O O O Hf O Hf Hf O O O Zr Zr O Sr O Zr O Zr O O Sr O O Zr O O O Zr O", "tags": "0101000011100001110111100100111111100110000111000101011000111001111011102221111221112111112212221111212212212112212121122121211112111222112111121111111111111111111111", "positions_angstrom": [[4.026, 0.804, 6.422], [8.3, 2.297, 12.138], [7.85, 9.579, 5.576], [9.875, 2.332, 11.713], [6.425, 9.243, 6.334], [7.815, 1.216, 8.79], [9.622, 6.257, 6.251], [5.628, 2.714, 9.07], [3.547, 8.721, 9.754], [2.923, 4.172, 11.883], [0.454, 7.491, 11.66], [0.784, 2.546, 5.731], [5.471, 4.987, 5.782], [0.204, 5.222, 5.551], [9.85, 6.064, 7.87], [4.681, 7.831, 8.889], [6.764, 1.9, 9.81], [2.196, 9.386, 9.097], [6.724, 6.075, 7.843], [5.883, 6.711, 9.141], [10.486, 4.38, 10.072], [3.675, 4.445, 13.266], [0.226, 3.719, 11.546], [9.876, 7.841, 5.904], [8.093, 5.905, 5.742], [4.098, 9.928, 10.682], [2.8, 4.302, 5.67], [1.184, 4.244, 7.744], [6.858, 7.38, 11.865], [6.189, 0.688, 10.71], [1.41, 6.434, 9.339], [2.334, 1.313, 10.159], [3.75, 1.118, 12.668], [4.709, 4.029, 9.369], [5.392, 5.371, 9.895], [3.598, 0.368, 7.956], [8.024, 10.09, 8.7], [1.718, 6.871, 10.874], [6.896, 7.305, 10.247], [4.524, 2.376, 6.266], [1.084, 0.961, 6.034], [5.212, 10.276, 5.95], [9.383, 9.387, 6.146], [7.226, 10.188, 11.425], [8.099, 0.672, 12.421], [8.089, 9.716, 16.721], [1.238, 4.073, 6.132], [2.177, 0.593, 8.744], [4.113, 4.438, 7.923], [1.753, 10.054, 12.068], [6.049, 7.687, 5.935], [3.71, 3.675, 10.574], [2.629, 0.649, 5.554], [8.227, 9.641, 10.244], [2.958, 0.339, 11.445], [6.734, 9.429, 7.936], [9.28, 9.691, 7.751], [1.032, 0.646, 7.622], [7.486, 2.877, 10.873], [1.667, 3.144, 12.006], [3.097, 7.639, 10.867], [10.432, 10.447, 5.453], [4.257, 4.004, 6.366], [5.805, 6.435, 12.617], [8.07, 3.17, 13.422], [8.152, 8.317, 15.84], [8.291, 7.001, 12.486], [0.467, 5.274, 8.764], [3.496, 0.954, 14.283], [7.101, 4.766, 15.379], [9.453, 8.314, 14.831], [6.55, 6.152, 6.249], [5.751, 10.347, 23.535], [8.217, 8.928, 22.193], [3.202, 10.471, 23.648], [10.498, 1.014, 17.598], [3.839, 9.992, 14.944], [0.428, 1.827, 21.634], [3.096, 2.037, 18.973], [10.724, 10.498, 23.691], [10.053, 1.924, 23.338], [3.986, 7.114, 14.839], [0.483, 8.722, 21.65], [2.384, 3.479, 17.482], [9.82, 5.262, 23.206], [6.437, 4.519, 17.829], [4.982, 2.127, 17.828], [8.764, 5.196, 19.142], [9.95, 1.784, 15.081], [7.062, 3.421, 20.363], [3.313, 7.128, 23.576], [8.241, 5.076, 22.022], [6.166, 1.844, 19.498], [0.816, 3.587, 23.485], [8.686, 6.954, 23.666], [6.973, 10.532, 21.965], [9.277, 3.489, 16.774], [1.866, 10.782, 19.91], [5.643, 5.733, 21.486], [1.289, 2.137, 16.235], [5.781, 1.872, 21.73], [4.478, 9.012, 19.56], [4.456, 8.81, 23.087], [2.146, 3.583, 21.959], [9.49, 3.771, 14.68], [2.969, 8.837, 21.672], [1.858, 10.534, 22.042], [3.146, 8.87, 18.054], [4.508, 1.624, 23.339], [1.184, 9.954, 18.227], [10.74, 5.573, 21.437], [9.878, 8.603, 23.243], [0.626, 7.014, 23.547], [5.583, 8.8, 21.362], [3.046, 5.376, 21.732], [4.138, 5.969, 18.966], [6.034, 2.314, 24.347], [2.328, 5.361, 18.559], [7.042, 1.923, 15.596], [8.904, 3.534, 24.047], [7.182, 6.902, 22.149], [5.655, 4.829, 19.658], [8.292, 1.444, 22.618], [4.536, 0.44, 19.666], [4.576, 5.511, 23.241], [7.917, 8.934, 18.842], [7.322, 10.508, 19.978], [2.476, 0.894, 17.389], [1.648, 6.85, 19.857], [3.732, 3.588, 23.41], [8.56, 7.324, 17.125], [8.093, 7.452, 20.183], [1.82, 3.6, 19.9], [5.804, 7.34, 23.523], [2.986, 1.719, 21.818], [1.939, 7.038, 21.978], [3.202, 8.502, 16.022], [10.086, 8.693, 18.813], [6.264, 4.867, 24.027], [2.322, 6.412, 16.725], [0.347, 7.05, 16.262], [1.28, 6.766, 14.457], [10.035, 6.667, 19.711], [7.093, 3.381, 23.108], [4.481, 3.298, 19.898], [6.014, 8.522, 18.492], [4.232, 2.156, 15.054], [5.777, 6.148, 14.571], [8.542, 1.305, 16.602], [10.161, 4.703, 12.762], [10.533, 10.531, 13.376], [4.522, 4.849, 15.713], [2.719, 5.231, 14.901], [1.126, 3.907, 15.087], [5.578, 3.13, 16.174], [9.536, 5.732, 15.279], [2.04, 5.515, 11.678], [9.54, 2.955, 19.682], [6.614, 8.964, 12.235], [10.755, 5.904, 17.94], [10.048, 6.723, 13.226], [1.901, 1.131, 14.631], [6.789, 7.773, 15.226], [7.824, 1.805, 18.344], [8.244, 5.169, 17.183], [1.227, 8.917, 16.319]]}, "run_times": ["melt and quench of 2 cells with the learned potential PET-MAD, 64 runs (166 atoms): 2,000 to 5,212 s each on 4 vCPUs (AMD EPYC, Intel Xeon).", "r²SCAN relaxation, 128 runs (166 atoms): 101 to 847 s each on 16 vCPUs (AMD EPYC, Intel Xeon).", "HSE06 single point, 4 runs (166 atoms): 490 to 643 s each on 16 vCPUs (AMD EPYC)."]}